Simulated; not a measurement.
{"formula": "Cd5SeS4", "space_group": "R3m", "property": "band gap under pressure", "method": {"name": "r²SCAN+rVV10, from cells of slightly less and more volume with the shape and atoms relaxed, at 0 K", "program": "dft", "known_error": "In our tests of r²SCAN on nine mostly stiff crystals without moments, the gap's dE/d ln V was on average 1.0 eV from the measured one and its dE/dP 7 meV per GPa, though a soft crystal's error per GPa can be many times that."}, "notes": ["The remaining notes are on the crystal's structure and ground state.", "The gap in r²SCAN+rVV10 is typically 20 to 30% too narrow, by our tests."], "structure": {"cell": {"a": 4.171, "c": 51.133}, "sites": [["Cd", "3a", 0, 0, 0], ["Cd", "3a", 0, 0, 0.1965], ["Cd", "3a", 0, 0, 0.3987], ["Cd", "3a", 0, 0, 0.5955], ["Cd", "3a", 0, 0, 0.7976], ["Se", "3a", 0, 0, 0.6471], ["S", "3a", 0, 0, 0.0494], ["S", "3a", 0, 0, 0.2461], ["S", "3a", 0, 0, 0.4483], ["S", "3a", 0, 0, 0.8472]], "relaxed_in": "r²SCAN+rVV10", "starting_structure": "a calculated one from the Alexandria database"}, "values": {"gap_slope_with_pressure_meV_per_GPa": 33.2, "gap_slope_with_log_volume_eV": -2.03, "least_direct_gap_slope_with_log_volume_eV": -2.03, "hydrostatic_bulk_modulus_GPa": 61.0}, "ground_state": {"method": "r²SCAN+rVV10", "program": "dft", "energy_above_hull_meV_per_atom": 7, "band_gap_eV": 1.16, "magnetic_order": "none"}, "notes_on_the_results": {"notes": ["With 2% less and more volume (steps of 0.02 in ln V), and the shape and atoms relaxed, the pressure changes by +1.28 and −1.17 GPa, which is a bulk modulus of 61.0 GPa. Each 1% of volume changes a by 0.34% and c by 0.33%.", "The r²SCAN+rVV10 gap changes by +41 meV when squeezed and by −41 meV when stretched, so dE/d ln V is −2.03 eV and dE/dP is 33.2 meV per GPa.", "The gap stays direct, so the least direct gap has nearly the same slope."]}, "run_times": {"this_property": ["r²SCAN+rVV10 relaxation in a fixed cell, 5 runs (10 atoms, 196 k-points): from 15 s (1 step) to 57 s (5 steps) on 16 vCPUs (AMD EPYC), summing to 2.8 min.", "r²SCAN+rVV10 single point with band energies, 3 runs (10 atoms, 49 k-points): from 18 s (bands at 22 k-points) to 22 s (bands at 25 k-points) on 4 vCPUs (AMD EPYC), summing to 58 s.", "Together these used 48 vCPU-minutes."]}}